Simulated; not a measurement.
{"series": "TaH* → Ta* + H*, on the clean faces of conductors", "what_changes": "the face", "about": "These values are gathered from the members' own records, and the series may have further members that aren't given here. A pair of members is compared in the methods that have both. The methods disagree on it if two put it in opposite orders, each by more than any stated margin, and it's otherwise too close to tell if one is within that margin. Signs are counted likewise. A percentage is null where the mean size is within the margin. Agreement between methods doesn't show that they're right.", "quantities": [{"quantity": "the reaction's energy, in eV", "methods_and_checks": ["Plane-wave PAW DFT. rev-vdW-DF2 made the structures and vibrations, from starts that learned potentials proposed, and r²SCAN+rVV10, optB88-vdW and RPBE are single points on those structures. optB88-vdW is close kin to rev-vdW-DF2, so their agreement shows little, and RPBE has no dispersion, so it binds large fragments too weakly. A star marks what is adsorbed. Each fragment is alone in its cell on a clean face, where a film that grows is crowded and rough. Energies are electronic, with no zero-point energy unless they say so. Against 9 binding energies of H, O and small molecules on Ru, Rh and Ir, derived from measurements, the mean absolute error was 0.33 eV (29% of the mean size) in rev-vdW-DF2, 0.49 (43%) in r²SCAN+rVV10, 0.33 (29%) in optB88-vdW and 0.29 (25%) in RPBE. In rev-vdW-DF2, all of them were too strong. RPBE's error is mostly that of NH₃ and two alkanes, which it binds too weakly or not at all. In rev-vdW-DF2, 7 differences between them of over 0.2 eV (0.61 on average) were 25% off, and 100% had the right sign. So rev-vdW-DF2 missed our pass mark (0.2 eV and 25%, with differences under 50% off and 85% right in sign). Trends between faces are barely tested. No measured case had a halogen, a precursor or a large ligand, or was on Mo or a compound. In all 26 whole reactions that were checked against tabulated enthalpies (of metal halides, carbonyls and RuO₄), all four methods put the way from the gaseous precursor to the film too far uphill, by a mean 1.6 to 1.9 eV a molecule (47% to 57% of the mean size). Their spread doesn't show this error, and how it's shared among the steps is unknown."], "members": [{"member": "TaSi₂(10-12)", "note": "TaH* moves an atom of the slab by 1.32 Å, so it doesn't simply lie on the face as that was cut.", "rev-vdW-DF2": 0.24, "r²SCAN+rVV10": 0.19, "optB88-vdW": 0.3, "RPBE": 0.12}, {"member": "ε-TaN(10-11)", "rev-vdW-DF2": 0.16, "r²SCAN+rVV10": 0.21, "optB88-vdW": 0.17, "RPBE": 0.2}], "agreement": {"margin": 0.05, "all methods but RPBE": {"on_each_member's_sign": {"agree": 2, "disagree": 0}, "on_each_pair's_order": {"agree": 0, "disagree": 0, "too_close_to_tell": 1}}, "all methods": {"on_each_member's_sign": {"agree": 2, "disagree": 0}, "on_each_pair's_order": {"agree": 0, "disagree": 1}}, "r²SCAN+rVV10 against rev-vdW-DF2": {"on_each_member's_sign": {"agree": 2, "disagree": 0}, "on_each_pair's_order": {"agree": 0, "disagree": 0, "too_close_to_tell": 1}, "mean_difference": 0.0, "mean_absolute_difference_as_percent_of_the_mean_size": 25.0, "mean_absolute_difference_in_changes_between_members_as_percent_of_their_mean_size": 125.0}, "optB88-vdW against rev-vdW-DF2": {"on_each_member's_sign": {"agree": 2, "disagree": 0}, "on_each_pair's_order": {"agree": 1, "disagree": 0}, "mean_difference": 0.035, "mean_absolute_difference_as_percent_of_the_mean_size": 17.5, "mean_absolute_difference_in_changes_between_members_as_percent_of_their_mean_size": 62.5}, "RPBE against rev-vdW-DF2": {"on_each_member's_sign": {"agree": 2, "disagree": 0}, "on_each_pair's_order": {"agree": 0, "disagree": 1}, "mean_difference": -0.04, "mean_absolute_difference_as_percent_of_the_mean_size": 40.0, "mean_absolute_difference_in_changes_between_members_as_percent_of_their_mean_size": 200.0}}}, {"quantity": "the barrier, as the rise from the reactants to the highest of them, the top and the products, in eV", "methods_and_checks": ["Plane-wave PAW DFT. rev-vdW-DF2 made the structures and vibrations, from starts that learned potentials proposed, and r²SCAN+rVV10, optB88-vdW and RPBE are single points on those structures. optB88-vdW is close kin to rev-vdW-DF2, so their agreement shows little, and RPBE has no dispersion, so it binds large fragments too weakly. A star marks what is adsorbed. Each fragment is alone in its cell on a clean face, where a film that grows is crowded and rough. Energies are electronic, with no zero-point energy unless they say so. Against 15 barriers of small molecules on Ru, Rh, Ir and NiAl, derived from measurements (three are those of functionals that match molecular beams, one of them RPBE), the mean absolute error was 0.41 eV (46% of the mean size) in rev-vdW-DF2, 0.50 (55%) in r²SCAN+rVV10, 0.35 (39%) in optB88-vdW and 0.16 (18%) in RPBE. On average rev-vdW-DF2 put the 7 from the gas 0.56 eV (77%) too low, the 5 splittings on the surface 0.29 eV (31%) too low and the 3 recombinations 0.28 eV (22%) too high. In rev-vdW-DF2, 29 differences between them of over 0.2 eV (0.87 on average) were 58% off, and 86% had the right sign. So rev-vdW-DF2 missed our pass mark (0.2 eV and 25%, with differences under 50% off and 85% right in sign). RPBE met it. Trends between faces are barely tested. No measured case had a halogen, a precursor or a large ligand, or was on Mo or a silicide. In all 26 whole reactions that were checked against tabulated enthalpies (of metal halides, carbonyls and RuO₄), all four methods put the way from the gaseous precursor to the film too far uphill, by a mean 1.6 to 1.9 eV a molecule (47% to 57% of the mean size). Their spread doesn't show this error, and how it's shared among the steps is unknown."], "members": [{"member": "TaSi₂(10-12)", "note": "TaH* moves an atom of the slab by 1.32 Å, so it doesn't simply lie on the face as that was cut.", "rev-vdW-DF2": 0.52, "r²SCAN+rVV10": 0.54, "optB88-vdW": 0.53, "RPBE": 0.33}, {"member": "ε-TaN(10-11)", "rev-vdW-DF2": 0.66, "r²SCAN+rVV10": 0.73, "optB88-vdW": 0.67, "RPBE": 0.69}], "agreement": {"margin": 0.05, "all methods but RPBE": {"on_each_member's_sign": {"agree": 2, "disagree": 0}, "on_each_pair's_order": {"agree": 1, "disagree": 0}}, "all methods": {"on_each_member's_sign": {"agree": 2, "disagree": 0}, "on_each_pair's_order": {"agree": 1, "disagree": 0}}, "r²SCAN+rVV10 against rev-vdW-DF2": {"on_each_member's_sign": {"agree": 2, "disagree": 0}, "on_each_pair's_order": {"agree": 1, "disagree": 0}, "mean_difference": 0.045, "mean_absolute_difference_as_percent_of_the_mean_size": 7.6, "mean_absolute_difference_in_changes_between_members_as_percent_of_their_mean_size": 35.7}, "optB88-vdW against rev-vdW-DF2": {"on_each_member's_sign": {"agree": 2, "disagree": 0}, "on_each_pair's_order": {"agree": 1, "disagree": 0}, "mean_difference": 0.01, "mean_absolute_difference_as_percent_of_the_mean_size": 1.7, "mean_absolute_difference_in_changes_between_members_as_percent_of_their_mean_size": 0.0}, "RPBE against rev-vdW-DF2": {"on_each_member's_sign": {"agree": 2, "disagree": 0}, "on_each_pair's_order": {"agree": 1, "disagree": 0}, "mean_difference": -0.08, "mean_absolute_difference_as_percent_of_the_mean_size": 18.6, "mean_absolute_difference_in_changes_between_members_as_percent_of_their_mean_size": 157.1}}}]}